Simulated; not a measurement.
{"formula": "YPSe3S", "space_group": "P-1", "property": "point defect", "of": {"defect": "interstitial S"}, "method": {"name": "DD-RSH-CAM supercell at one k-point, with the atoms held where r²SCAN+rVV10 left them after a search in PBEsol, and corrected for its size", "program": "VASP 6.6.1, with our DFT code for the band gap and the permittivities, and pydefect 0.10.1 for the correction"}, "notes": ["Charges from +2 to −2 were calculated, in a supercell of 48 atoms whose images lie 11.0 Å apart. There, at one mean-value k-point, away from Γ, VASP relaxed 16 defect structures with PBEsol, and then, with r²SCAN+rVV10, the best at each charge that the defect held. A relaxation stops, often at its first step in the second functional, once it is predicted to gain under 4 meV more in the first or 8 meV in the second, and that gain is counted. One that runs out of steps may have up to 50 meV left. The size correction (after Kumagai and Oba) uses a static permittivity of 5.5 to 10.8 by axis.", "VASP then ran DD-RSH-CAM on four of the defect's structures and on the perfect cell, with the atoms held. Those are the states that were stable in r²SCAN or might become so, and the hybrid hasn't tested any other charge. The valence-band top is the perfect cell's highest level, moved by r²SCAN's step from its k-point to the true top, and the gap of 2.6 eV is DD-RSH-CAM's by our DFT code. DD-RSH-CAM's share of exact exchange falls from 100% at short range to 18% at long range, which is the inverse of the crystal's electronic permittivity, and is half way between at 0.4 Å.", "Only its likeliest places were calculated, so a lower one may have been missed. Only the nearest neighbours are listed, so longer bonds may be left out.", "The remaining notes are on the crystal's structure and ground state.", "The gap in r²SCAN+rVV10 is typically 20 to 30% too narrow, by our tests."], "caution": "Some of these results are doubtful; see the notes after them.", "structure": {"cell": {"a": 6.664, "b": 6.819, "c": 7.162, "alpha": 84.92, "beta": 88.39, "gamma": 80.21}, "sites": [["Y", "2i", 0.2122, 0.1963, 0.0662], ["P", "2i", 0.3076, 0.7704, 0.7986], ["Se", "2i", 0.0753, 0.0421, 0.7341], ["Se", "2i", 0.1225, 0.533, 0.7679], ["Se", "2i", 0.4276, 0.2614, 0.3846], ["S", "2i", 0.3949, 0.7772, 0.0727]], "relaxed_in": "r²SCAN+rVV10", "starting_structure": "a calculated one from the Open Quantum Materials Database"}, "values": {"host_band_gap_eV": 2.59, "stable_charges": [2, 0], "transition_levels": [{"charges": "+2/0", "above_valence_band_eV": 0.34, "below_conduction_band_eV": 2.25}]}, "ground_state": {"method": "r²SCAN+rVV10", "program": "our DFT code", "energy_above_hull_meV_per_atom": 15, "magnetic_order": "none"}, "notes_on_the_results": {"notes": ["As the Fermi level rises through the gap, the defect's charge goes from +2 to 0. (+2/0) lies 0.34 eV above the valence-band top and 2.25 eV below the conduction-band bottom. It takes more than one electron at once (negative U), and there the charge +1 lies 0.11 eV higher. No negative state was found to be stable in the gap (though the crossing (0/−2) lies only 0.37 eV inside the conduction band).", "Counting from the valence-band top, the study from r²SCAN+rVV10's energies, in HSE06's gap of 2.1 eV, has (+2/0) at 0.19 eV. That puts (+2/0) 1.96 eV below HSE06's conduction-band bottom.", "At a charge of 0, it has 1 S at 2.03 Å and 1 P at 2.10 Å, and one S atom has moved 0.8 Å away from it. At a charge of +2, it has 1 S at 2.07 Å and 1 Se at 2.56 Å.", "At a charge of +2, DD-RSH-CAM leaves a force of 0.7 eV/Å, net of any in the perfect cell, on an atom, so that state might gain up to some tenths of an eV by relaxing.", "In the study in r²SCAN, the last hole at a charge of +2 is bound hardly more deeply, if at all, than one that traps itself in the perfect crystal, which gains 0.25 eV with its self-interaction avoided. So it may belong or pass to the host, and that charge may not be stable.", "The remaining notes are on the crystal's structure and ground state.", "Another structure of this formula, one from OQMD in space group P-1 too but with its atoms arranged differently, lies 13 meV per atom below the crystal."], "on_the_method": {"known_error": "This sort of defect wasn't checked systematically, but donors' levels deeper than 0.1 eV were 0.4 eV from measured ones on average, and anion vacancies' 0.2 eV."}}, "run_times": {"this_property": ["Our DFT code, r²SCAN DFPT permittivity and Born charges with their ground state (12 atoms, 48 k-points, further k-points of its own for the field's response): 37 s on 16 vCPUs (AMD EPYC).", "Our DFT code, RPA@r²SCAN dielectric matrix at one q-point with its ground state (12 atoms, 2 k-points, 1,332 empty bands, 150 eV screening cutoff): 29 s on 16 vCPUs (AMD EPYC).", "Our DFT code, DD-RSH-CAM single point (12 atoms, 36 k-points): 2.9 min on 16 vCPUs (AMD EPYC).", "Our DFT code, DD-RSH-CAM's screened stand-in single point with band energies (12 atoms, 36 k-points, bands at 5 k-points): 5.9 min on 16 vCPUs (Intel Xeon).", "Our DFT code, r²SCAN single point (12 atoms, 36 k-points): 11 s on 4 vCPUs (AMD EPYC).", "Our DFT code, r²SCAN single point (12 atoms, 140 k-points): 12 s on 16 vCPUs (AMD EPYC).", "Our DFT code, r²SCAN single point with band energies, 2 runs (12 atoms, 36 k-points): 9 s (bands at 66 k-points) and 17 s (bands at 126 k-points) on 16 vCPUs (AMD EPYC).", "Our DFT code, r²SCAN single point with band energies, 3 runs (12 atoms): from 16 s (60 k-points, bands at 4 k-points) to 18 s (36 k-points, bands at 15 k-points) on 4 vCPUs (AMD EPYC), summing to 51 s.", "Our DFT code, HSE06 single point with band energies (12 atoms, 36 k-points, bands at 5 k-points): 3.5 min on 16 vCPUs (AMD EPYC).", "Our DFT code, r²SCAN DFPT Γ-point phonons, permittivity and Born charges with their ground state (12 atoms, 48 k-points, further k-points of its own for the field's response): 71 s on 16 vCPUs (Intel Xeon).", "pydefect, finite-size charge corrections, 17 runs: 3 to 4 s each on 4 vCPUs (AMD EPYC), summing to 52 s.", "Its runs, timed or not, include those on the perfect crystal, and the semilocal search for the defect's structures."]}}